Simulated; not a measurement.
{"formula": "LaCuTeS", "space_group": "P2_1/c", "property": "Seebeck coefficient against doping and temperature", "of": {"carriers": "holes"}, "method": {"name": "Boltzmann equation at a constant relaxation time, on HSE06's bands with spin–orbit coupling, as our own script fitted them to its levels and r²SCAN's", "program": "The DFT code and BoltzTraP2 26.3.1", "known_error": "In our tests on 16 doped crystals with gaps under 1 eV in r²SCAN, it missed 66 measured coefficients by 20 μV/K in the median, and nine in ten by under 70."}, "notes": ["BoltzTraP2 interpolated the bands from 148 k-points that symmetry leaves distinct, and misses further points near the edges by about 1 meV.", "Each mass is that of one parabolic band with as many holes and the same conductivity or Seebeck coefficient. Those are of the holes alone, and count the undoped crystal's own among them.", "The values without an axis are for grains of all orientations side by side. In so low a symmetry the axes are the conductivity's principal ones, which are found anew at each doping and temperature.", "While one sign of carrier conducts, the coefficient depends on how the relaxation time changes with energy, and not on its length. The second set of values has scattering in proportion to the density of states, which in doped crystals missed measurements by more, nearly always falling short, and sometimes had the wrong sign.", "Doping only moves the Fermi level in the static crystal's bands, which is crude at 10²¹ per cm³. Phonon drag and polarons are left out, and whether the crystal can be so doped or so heated isn't calculated.", "The remaining notes are on the crystal's structure and ground state.", "r²SCAN puts Cu's and Ag's filled d levels too high, so such a compound's gap is typically 0.6 to 1.1 eV too narrow, and can close.", "With spin–orbit coupling a gap in r²SCAN is usually too narrow, so it needn't be nearer the real one than the gap without."], "caution": "Some of these results are doubtful; see the notes after them.", "values": {"net_doping_per_cm3": [1e+18, 1e+19, 1e+20, 1e+21], "seebeck_coefficient_microvolt_per_K": {"300 K": [374, 192, 86, 30], "600 K": [505, 314, 162, 58], "900 K": [507, 393, 218, 81]}, "seebeck_coefficient_with_scattering_by_density_of_states_microvolt_per_K": {"300 K": [301, 121, 27, 4], "600 K": [408, 216, 73, 14], "900 K": [413, 286, 120, 24]}, "seebeck_coefficient_by_axis_microvolt_per_K": {"best conducting": {"300 K": [365, 183, 82, 32], "600 K": [502, 311, 157, 60], "900 K": [464, 396, 224, 82]}, "second": {"300 K": [376, 193, 88, 34], "600 K": [501, 311, 167, 63], "900 K": [521, 390, 215, 86]}, "third": {"300 K": [387, 204, 88, 23], "600 K": [516, 323, 162, 47], "900 K": [558, 393, 214, 71]}}, "conductivity_over_relaxation_time_1e18_per_ohm_m_s": {"300 K": [0.062, 0.57, 4.1, 33], "600 K": [0.048, 0.46, 4.0, 32], "900 K": [0.046, 0.41, 3.8, 30]}, "conductivity_over_relaxation_time_by_axis_1e18_per_ohm_m_s": {"best conducting": {"300 K": [0.074, 0.67, 4.8, 40], "600 K": [0.055, 0.53, 4.5, 39], "900 K": [0.053, 0.46, 4.3, 36]}, "second": {"300 K": [0.071, 0.66, 4.5, 36], "600 K": [0.054, 0.52, 4.5, 35], "900 K": [0.051, 0.46, 4.2, 33]}, "third": {"300 K": [0.04, 0.38, 3.1, 23], "600 K": [0.034, 0.34, 3.0, 22], "900 K": [0.032, 0.3, 2.8, 20]}}, "undoped_seebeck_coefficient_microvolt_per_K": {"600 K": -112, "900 K": -84}, "undoped_seebeck_coefficient_with_scattering_by_density_of_states_microvolt_per_K": {"600 K": 4, "900 K": -68}, "undoped_seebeck_coefficient_by_axis_microvolt_per_K": {"best conducting": {"600 K": -351, "900 K": -248}, "second": {"600 K": 42, "900 K": 1}, "third": {"600 K": 404, "900 K": 289}}, "undoped_conductivity_over_relaxation_time_1e18_per_ohm_m_s": {"600 K": 0.00067, "900 K": 0.021}, "undoped_conductivity_over_relaxation_time_by_axis_1e18_per_ohm_m_s": {"best conducting": {"600 K": 0.0011, "900 K": 0.033}, "second": {"600 K": 0.00064, "900 K": 0.021}, "third": {"600 K": 0.0003, "900 K": 0.0097}}, "undoped_carriers_of_each_sign_per_cm3": {"600 K": 6200000000000000.0, "900 K": 2.2e+17}, "fermi_level_below_the_valence_band_top_eV": {"300 K": [-0.05, 0.02, 0.14, 0.43], "600 K": [-0.16, -0.04, 0.12, 0.41], "900 K": [-0.31, -0.13, 0.07, 0.4]}, "conductivity_mass_in_electron_masses": {"300 K": [0.46, 0.5, 0.68, 0.85], "600 K": [0.59, 0.61, 0.7, 0.88], "900 K": [0.69, 0.69, 0.74, 0.94]}, "seebeck_mass_in_electron_masses": {"300 K": [0.39, 0.41, 0.65, 1.0], "600 K": [0.55, 0.57, 0.73, 0.98], "900 K": [0.7, 0.71, 0.8, 0.94]}, "highest_power_factor_over_relaxation_time_1e10_W_per_m_K2_s": {"300 K": 4.2, "600 K": 14, "900 K": 24}, "doping_at_that_power_factor_per_cm3": {"300 K": 3e+20, "600 K": 4e+20, "900 K": 4e+20}, "seebeck_coefficient_at_that_power_factor_microvolt_per_K": {"300 K": 60, "600 K": 99, "900 K": 128}, "with_a_coefficient_of_at_least_100_microvolt_per_K": {"highest_power_factor_over_relaxation_time_1e10_W_per_m_K2_s": {"300 K": 2.6, "600 K": 14}, "doping_at_that_power_factor_per_cm3": {"300 K": 6e+19, "600 K": 4e+20}, "seebeck_coefficient_at_that_power_factor_microvolt_per_K": {"300 K": 101, "600 K": 100}}, "gap_of_these_bands_eV": 0.87}, "structure": {"cell": {"a": 6.514, "b": 7.792, "c": 7.512, "beta": 94.69}, "sites": [["La", "4e", 0.1428, 0.0292, 0.2765], ["Cu", "4e", 0.4289, 0.6541, 0.4564], ["Te", "4e", 0.3805, 0.1088, 0.7228], ["S", "4e", 0.0948, 0.7277, 0.4999]], "relaxed_in": "r²SCAN", "starting_structure": "a measured one from the Crystallography Open Database"}, "ground_state": {"method": "r²SCAN", "program": "dft", "energy_above_hull_meV_per_atom": 0, "magnetic_order": "none"}, "notes_on_the_results": {"notes": ["The bands are r²SCAN's, corrected by a fit to HSE06's own levels at 36 k-points. Near the edges the fit misses a point that is left out of it by about 4 meV, on average.", "The bands have a gap of 0.87 eV, against a gap of 0.54 eV in r²SCAN with spin–orbit coupling. HSE06 was made self-consistent on a thin k-mesh, which can widen a narrow gap by about 0.05 eV. HSE06 places f bands only roughly, so these results would be unreliable if the narrow f bands of La lay near a band edge, which this calculation doesn't tell.", "Within 0.3 eV of their top, the valence bands have maxima at Γ (one valley) and at Γ (one valley, 0.18 eV lower).", "The undoped crystal's own electrons and holes change the coefficient by 10 μV/K or more up to 10¹⁸ per cm³ at 900 K, and the second set's often at heavier doping and lower temperature too. Those values hang on the gap, and on giving electrons and holes the same relaxation time.", "The undoped values hang on the gap, and the coefficient above all on the assumption that electrons and holes have the same relaxation time. At 600 K the two sets disagree even in its sign, so the bands alone don't settle it. At 600 K they hold only for a perfect crystal, since a real one's defects can outnumber so few carriers. At 300 K the gap is too wide for the sums to give them.", "The highest power factor is sought among the dopings of 10¹⁷ to 10²¹ per cm³ that give the coefficient the carriers' own sign, and leave the Fermi level within 0.5 eV of the gap. At 300 and 600 K its coefficient is under 100 μV/K in size, so the carriers' own conduction of heat would leave a poor thermoelectric."]}, "run_times": {"this_property": ["r²SCAN+SOC single point with band energies, 5 runs (16 atoms, 54 k-points): from 25 s (bands at 6 k-points) to 85 s (bands at 66 k-points) on 16 vCPUs (AMD EPYC), summing to 4.2 min.", "Gaussian-process model of a hybrid's correction to the bands, 3 runs: 1 to 2 s each on 4 vCPUs (AMD EPYC), summing to 5 s.", "HSE06+SOC single point with band energies, 4 runs (16 atoms, 12 k-points, light settings): from 95 s (bands at 6 k-points) to 2.0 min (bands at 9 k-points) on 32 vCPUs (AMD EPYC), summing to 7.2 min.", "BoltzTraP2, band interpolation and Boltzmann transport (16 atoms, 7 bands, 148 irreducible k-points): 3 s on 4 vCPUs (AMD EPYC).", "BoltzTraP2, band interpolation and search for valleys (16 atoms, 7 bands, 148 irreducible k-points): 3 s on 4 vCPUs (AMD EPYC).", "Together these used 5.0 vCPU-hours."]}}